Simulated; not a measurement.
{"formula": "Mg2CdAs2", "space_group": "P3m1", "property": "refractive index and optical absorption", "method": {"name": "r²SCAN by independent particles, moved to HSE06's gap, without excitons, local fields, phonons or spin–orbit coupling", "program": "dft", "known_error": "In our tests on 54 crystals with direct gaps over 1.2 eV, it missed the refractive index measured below the gap by 3% on average, while Abbe numbers were about a quarter too high, and absorption near the edge was often only half the measured."}, "caution": "Some of these results are doubtful; see the notes after them.", "structure": {"cell": {"a": 4.278, "c": 6.853}, "sites": [["Mg", "1a", 0, 0, 0], ["Mg", "1b", "1/3", "2/3", 0.3597], ["Cd", "1c", "2/3", "1/3", 0.7316], ["As", "1a", 0, 0, 0.5844], ["As", "1c", "2/3", "1/3", 0.1367]], "relaxed_in": "r²SCAN", "starting_structure": "a calculated one, made by putting other elements into a structure from the Materials Project or the Crystallography Open Database and relaxing it with the learned potential PET-OMat"}, "values": {"refractive_index_at_long_wavelengths": 3.38, "electronic_permittivity": 11.4, "refractive_index_at_589_nm": 4.09, "refractive_index_at_589_nm_by_polarisation": {"across c": 3.96, "along c": 4.36}, "birefringence_at_long_wavelengths": 0.17, "birefringence_at_589_nm": 0.401, "abbe_number": null, "onset_of_direct_absorption_at_1_per_μm_eV": 1.13, "onset_above_band_gap_eV": 0.15, "onset_of_direct_absorption_at_10_per_μm_eV": 2.23, "direct_absorption_at_589_nm_per_μm": 5.3, "efficiency_of_an_ideal_solar_cell_0.5_μm_thick_by_direct_absorption_percent": 26.9}, "ground_state": {"method": "r²SCAN", "program": "dft", "energy_above_hull_meV_per_atom": 34, "magnetic_order": "none"}, "notes_on_the_results": {"notes": ["Every transition is moved up by 0.09 eV, which makes the least direct gap 0.99 eV, as in HSE06. That is also its band gap, to within 0.02 eV.", "The transition across r²SCAN's least direct gap, at Γ, is allowed: its Kane energy 2|p|²/m is 4.14 eV, as a mean over polarisations (0.00 across c and 12 along c). Another strong transition lies only 0.11 eV higher, and isn't counted.", "Some polarisation reaches 1 per μm at 1.04 eV, and at 1.15 eV all of them do, a spread of 0.12 eV. By axis, it is first reached at 1.15 eV across c and 1.04 eV along c.", "Up to 8 eV, the mean ε₂, smoothed by 0.1 eV, has a peak of 20 at 3.4 eV.", "Light of 589 nm lies above the direct gap, so the index there is the real part of a complex one, which we haven't tested and which can change fast with the wavelength. The mean index rises by 0.4193 from 656 to 486 nm, for an Abbe number of 7.4, which doesn't count, since the crystal absorbs at or near those wavelengths.", "Sunlight (AM1.5G) offers 49.6 mA/cm² above the band gap of 0.97 eV, of which a film 500 nm thick on a mirror, with no reflection at its front, absorbs 42.8. With only the radiative loss of a perfect absorber with that gap, a film's efficiency would be 26.9%.", "Spin–orbit coupling, which is left out, narrows the band gap by 0.07 eV, and may move the onsets by as much.", "The onsets share the error of HSE06's gap. In our tests on 27 semiconductors to which it gave under 1 eV, HSE06 missed the measured gap by 0.2 eV on average.", "The remaining notes are on the crystal's structure and ground state.", "At its size, the gap in r²SCAN is typically 20 to 40% too narrow, by our tests, and can be under half the real one."]}, "run_times": {"this_property": ["HSE06 single point with band energies (5 atoms, 196 k-points, bands at 5 k-points): 45 s on 16 vCPUs (AMD EPYC).", "r²SCAN single point with independent-particle optics (5 atoms, 320 k-points, 57 bands, k·p interpolation between the k-points): 42 s on 4 vCPUs (Intel Xeon).", "r²SCAN single point with independent-particle optics (5 atoms, 320 k-points, 1 k-point for the optics, 8 empty bands): 16 s on 4 vCPUs (Intel Xeon).", "Together these used 16 vCPU-minutes."]}}